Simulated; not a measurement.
{"formula": "BaCr2Se4", "space_group": "Pmmn", "property": "altermagnetism and spin splitting", "method": {"name": "r²SCAN+rVV10", "program": "dft", "known_error": "Its classing of a given order agreed with a second analysis for all 137 antiferromagnets in our tests, and r²SCAN overstated the largest splitting by 40% in the one metal that we set against photoemission (Yang et al., arXiv:2405.12575)."}, "notes": ["These values belong to the calculated collinear order, which may well not be the real one, and another order would have others.", "The remaining notes are on the crystal's structure and ground state.", "Without a U, the gap in r²SCAN+rVV10 of a compound with moments on an open d shell can be several times too narrow.", "r²SCAN+rVV10 can choose the wrong magnetic order, or give one to a crystal that really has none."], "caution": "The crystal's structure or ground state is in some doubt; see the notes after the results.", "values": {"is_altermagnet": true, "largest_spin_moment_within_a_sphere_μB": 2.93, "wave_type": "d", "mean_splitting_in_the_top_1_eV_of_filled_states_eV": 0.009, "mean_splitting_in_the_bottom_1_eV_of_empty_states_eV": 0.006, "largest_splitting_in_those_filled_states_eV": 0.077, "is_clearly_below_other_sorts_of_order": false, "best_other_order_less_best_altermagnet_meV_per_magnetic_atom": 0.1}, "structure": {"origin_choice": 2, "cell": {"a": 7.454, "b": 14.934, "c": 6.47}, "sites": [["Ba", "2a", 0.25, 0.25, 0.1408], ["Ba", "2b", 0.25, 0.75, 0.4743], ["Cr", "4c", 0, 0, 0], ["Cr", "4e", 0.25, 0.0008, 0.4958], ["Se", "4e", 0.25, 0.0914, 0.8238], ["Se", "4e", 0.25, 0.5908, 0.1588], ["Se", "8g", 0.0004, 0.5924, 0.6664]], "relaxed_in": "r²SCAN+rVV10", "starting_structure": "a guess, made by putting other elements into another crystal's structure, and relaxing or resizing it with learned potentials"}, "ground_state": {"method": "r²SCAN+rVV10", "program": "dft", "energy_above_hull_meV_per_atom": 0, "magnetic_order": "antiferromagnetic", "kind_of_order_is_decided_in_this_method": false}, "notes_on_the_results": {"notes": ["In the calculated order, spins are parallel out to 7.42 Å, and opposed in 1/3 of the Cr2–Cr2 pairs at 7.45 Å and in 1/4 of the Cr1–Cr1 pairs at 7.46 Å. An element's sites are numbered as they come in the structure. The real crystal's pattern can be another.", "It is an altermagnet, of d-wave type. No translation or inversion takes one spin's atoms to the other's, but a twofold rotation does. So the two spins' bands are split, with a sign that changes across two surfaces through Γ. Of the orders that were searched, the best that isn't an altermagnet lies within 0.5 meV per Cr of it, which is too close to rank. An order that alternates from cell to cell is no altermagnet. For each of the 7 distinct ways to double the cell, the one that is most like this order was also run, with no atom moved from this order's own relaxed structure. The lowest of those, which alternates across the (010) planes, lies within 0.5 meV per Cr of it, which is too close to rank. The energy that is given for the best other order counts the lowest of the doubled cells too.", "The splittings leave out spin–orbit coupling, and are between each band and the same band of the other spin at its k-point. A mean splitting is over a mesh of 251 k-points that is skewed to keep off the planes where symmetry allows no splitting. The largest splitting found in the top 1 eV of the filled states is 0.077 eV, between −0.86 and −0.79 eV from the valence top, at a point near k = (0.23, 0.39, 0.25). Bands are paired in order of energy, which understates a splitting where they cross. Here k is in the reciprocal axes of the conventional cell.", "The remaining notes are on the crystal's structure and ground state.", "The magnetic order is undecided, since the lowest states are too close to rank with confidence.", "The gap depends on the order: in r²SCAN+rVV10 and on the same k-points, another state, with a net moment of 6.0 μB per formula unit, has a gap that is 0.22 eV narrower."]}, "run_times": {"this_property": ["r²SCAN+rVV10 single point with band energies (28 atoms, 60 k-points, bands at 125 k-points, spin-polarised): 2.2 min on 16 vCPUs (AMD EPYC).", "r²SCAN+rVV10 single point, 8 runs (spin-polarised): from 24 s (28 atoms, 32 k-points) to 58 s (56 atoms, 16 k-points) on 16 vCPUs (AMD EPYC), summing to 5.7 min.", "Together these used 2.1 vCPU-hours."]}}